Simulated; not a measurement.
{"formula": "Y2PtAs2", "space_group": "P6_3mc", "property": "relaxed structure and formation energy", "method": {"name": "r²SCAN", "program": "our DFT code", "known_error": "On compounds other than oxides and halides in our tests, it missed measured formation enthalpies by 0.06 eV per atom and volumes by 1.6% on average. Its competing phases and elements may have used any of our builds. Put on one zero, their energies agreed within 0.13 meV per atom in nine of ten, but about one magnetic run in fifty ended in another state."}, "notes": ["DFT took every step of the relaxation. No distortion of lower symmetry was looked for, except any that an order of spins or orbitals brings, so the crystal may be unstable against one.", "The values with spin–orbit coupling rest on a further run, with no atom moved. All the others leave it out. In our tests on six compounds, our DFT code and VASP differed by 0.01 eV per atom on average in the coupling's effect on the formation energy.", "The hull is built from a list of measured and predicted phases of these elements, in the same method. Most of those were relaxed by a learned potential and then loosely by DFT, which in a few left the potential's cell as it was.", "In our tests the cohesive energies of 22 transition metals missed by 0.4 eV per atom on average, and a compound carries its elements' errors in proportion.", "The states at the Fermi level are averaged over about 0.1 eV.", "A label such as Y1 counts that element's sites, in the structure's order.", "The formation energy is relative to hcp Y (ferromagnetic in r²SCAN, unlike the real metal; the moments lower that metal by about 40 meV per Y atom), fcc Pt and black As (not its usual form).", "Our list of phases has no other structure of this formula, so none was compared."], "values": {"formation_energy_eV_per_atom": -1.522, "energy_above_hull_meV_per_atom": 32, "cohesive_energy_eV_per_atom": 5.45, "band_gap_eV": 0.0, "states_at_fermi_level_per_eV_per_atom": 0.14, "unenhanced_sommerfeld_coefficient_mJ_per_K2_per_mol_of_atoms": 0.34, "density_g_per_cm3": 7.82, "volume_Å3_per_atom": 22.21, "magnetic_order": "none", "formation_energy_with_spin_orbit_eV_per_atom": -1.511, "band_gap_with_spin_orbit_eV": 0.0, "states_at_fermi_level_with_spin_orbit_per_eV_per_atom": 0.14, "dimensions_of_bonding": 3, "is_polar": true, "nearest_neighbours_Å": {"Pt–As": 2.46, "Y–As": 2.95}, "neighbours": {"Y1": "6 As (3 at 2.95 and 3 at 3.18 Å) and 3 Pt at 3.03 Å [YAs₆ octahedron, angles 84 to 92°]", "Y2": "6 As (3 at 2.96 and 3 at 3.04 Å) and 3 Pt at 3.19 Å [YAs₆ octahedron]", "Pt": "3 As at 2.46 Å and 6 Y (3 at 3.03 and 3 at 3.19 Å) [PtAs₃ trigonal plane]", "As1": "6 Y (3 at 2.95 and 3 at 2.96 Å)", "As2": "3 Pt at 2.46 Å and 6 Y (3 at 3.04 and 3 at 3.18 Å)"}, "shortest_distances_of_other_pairs_Å": {"Y–Y": 3.84}, "lowest_mixture_of_other_formulas": [{"formula": "YPtAs", "space_group": "P6_3/mmc", "share_of_atoms": 0.6, "formation_energy_eV_per_atom": -1.38, "structure_is_from": "the Materials Project"}, {"formula": "YAs", "space_group": "Fm-3m", "share_of_atoms": 0.4, "formation_energy_eV_per_atom": -1.816, "structure_is_from": "the Materials Project"}], "energy_above_that_mixture_meV_per_atom": 32}, "structure": {"cell": {"a": 4.238, "c": 14.278}, "sites": [["Y", "2b", "1/3", "2/3", 0], ["Y", "2b", "1/3", "2/3", 0.2686], ["Pt", "2a", 0, 0, 0.1251], ["As", "2a", 0, 0, 0.385], ["As", "2b", "1/3", "2/3", 0.6422]], "relaxed_in": "r²SCAN", "before_relaxation": {"source": "a calculated one, made by putting other elements into a structure from the Materials Project or the Crystallography Open Database and relaxing it with the learned potential PET-OMat", "space_group": "P6_3mc", "cell": {"a": 4.279, "c": 14.092}, "sites": [["Y", "2b", "1/3", "2/3", 0], ["Y", "2b", "1/3", "2/3", 0.2683], ["Pt", "2a", 0, 0, 0.1233], ["As", "2a", 0, 0, 0.3871], ["As", "2b", "1/3", "2/3", 0.6458]]}}, "notes_on_the_results": {"notes": ["Through its 6 As, each Y shares a face with 1 Y, edges with 9 Y and 3 Pt, and corners with 9 Y (Y–As–Y 134 to 180°) and 3 Pt. Through its 3 As, Pt shares edges with 6 Y, and corners with 6 Y and 6 Pt (Pt–As–Pt 119°).", "No lower state came from starting with parallel spins.", "Its electrons could fill whole bands, but these overlap the next by at least 0.75 eV."]}, "run_times": {"relaxation_and_ground_state": ["Our DFT code, r²SCAN single point, 10 runs (10 atoms): from 11 s (243 k-points, light settings) to 25 s (576 k-points) on 4 vCPUs (AMD EPYC), summing to 3.1 min.", "Our DFT code, r²SCAN relaxation, 2 runs (10 atoms, 243 k-points): 9 s (5 steps) and 11 s (6 steps) on 16 vCPUs (AMD EPYC).", "Our DFT code, r²SCAN relaxation (10 atoms, 98 k-points, 5 steps): 23 s on 4 vCPUs (AMD EPYC).", "Our DFT code, r²SCAN single point with band energies, 2 runs (10 atoms, 243 k-points): 12 s (bands at 108 k-points) and 25 s (bands at 307 k-points) on 16 vCPUs (AMD EPYC).", "Our DFT code, r²SCAN single point with band energies, 2 runs (10 atoms, 243 k-points): 17 s (bands at 20 k-points) and 18 s (bands at 15 k-points) on 4 vCPUs (AMD EPYC).", "Our DFT code, r²SCAN single point with density of states (10 atoms, 98 k-points, 784-point k-mesh for the density of states): 24 s on 4 vCPUs (AMD EPYC).", "Our DFT code, r²SCAN+SOC single point with density of states (10 atoms, 98 k-points, 784-point k-mesh for the density of states): 25 s on 16 vCPUs (AMD EPYC).", "Together these used 40 vCPU-minutes."]}}